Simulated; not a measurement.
{"formula": "C14H8N2O6U", "space_group": "P-1", "property": "electronic permittivity and Born charges", "method": {"name": "HSE06 perturbation theory, with the ions held, on the structure from r²SCAN+rVV10", "program": "dft", "known_error": "In our tests of HSE06 on 19 crystals without moments, the electronic permittivity was typically 2% from the measured one, and at worst 35% too low, but no tested crystal was molecular or hydrogen-bonded or had Pa or a heavier actinide."}, "notes": ["The indices and the reflectance, at normal incidence, hold well below the gap and above the vibrations, and the polarisability is by Clausius and Mossotti's relation. A single permittivity is a mean over directions, and the single index and the reflectance follow from the mean electronic permittivity. The principal indices are listed lowest first, and the birefringence is their spread.", "Tensors have x along a and y in the plane of a and b, and a Born tensor is that of the atom at its site's listed position, with a row for each direction of the field. An element's sites are numbered in the structure's order.", "The structure's stability wasn't tested in HSE06.", "The values leave out spin–orbit coupling.", "The remaining notes are on the crystal's structure and ground state.", "The gap in r²SCAN+rVV10 is typically 20 to 30% too narrow, by our tests.", "With spin–orbit coupling a gap in r²SCAN+rVV10 is usually too narrow, so it needn't be nearer the real one than the gap without."], "caution": "Some of these results are doubtful; see the notes after them.", "values": {"electronic_permittivity": 3.54, "refractive_index": 1.88, "principal_refractive_indices": [1.512, 1.808, 2.248], "birefringence": 0.737, "reflectance_below_the_gap": 0.093, "electronic_polarisability_Å3_per_formula_unit": 36.5, "electronic_permittivity_tensor": [[3.33, -0.8, -0.4], [-0.8, 3.14, 0.94], [-0.4, 0.94, 4.14]], "born_charges_e": [{"site": "N", "mean": 0.02, "tensor": [[-0.23, -0.11, -0.31], [0.07, -0.07, 0.38], [0.1, 0.13, 0.35]]}, {"site": "H1", "mean": 0.09, "tensor": [[0.14, 0.04, -0.09], [0.04, 0.16, 0], [-0.06, -0.03, -0.03]]}, {"site": "H2", "mean": 0.1, "tensor": [[0.04, 0.12, -0.01], [0.12, 0.11, -0.01], [-0.03, 0, 0.14]]}, {"site": "H3", "mean": 0.11, "tensor": [[0.07, 0.1, -0.02], [0.11, 0.13, -0.01], [-0.02, 0.01, 0.14]]}, {"site": "H4", "mean": 0.18, "tensor": [[0.21, 0, -0.01], [-0.05, 0.19, 0], [0.04, -0.04, 0.13]]}, {"site": "U", "mean": 5.85, "tensor": [[5.6, -0.37, -1.12], [-0.12, 5.33, 0.91], [1.18, -0.04, 6.63]]}, {"site": "C1", "mean": 0.04, "tensor": [[0.01, -0.24, -0.35], [-0.01, 0.05, 0.28], [0.15, 0.08, 0.06]]}, {"site": "C2", "mean": -0.18, "tensor": [[-0.19, 0.18, 0.36], [0.02, -0.24, -0.24], [-0.01, 0, -0.1]]}, {"site": "C3", "mean": 2.94, "tensor": [[3.4, -1.29, 0.34], [-0.79, 1.67, 1.75], [-0.17, 1.37, 3.75]]}, {"site": "C4", "mean": -0.59, "tensor": [[-0.15, 0.25, 0.5], [0.1, -0.46, -0.8], [0.33, -0.74, -1.15]]}, {"site": "C5", "mean": 0.07, "tensor": [[0.32, -0.1, 0.26], [-0.23, 0.06, -0.25], [-0.09, -0.1, -0.18]]}, {"site": "C6", "mean": -0.15, "tensor": [[-0.1, -0.09, -0.21], [0.01, -0.06, 0.08], [0.14, -0.09, -0.29]]}, {"site": "C7", "mean": -0.06, "tensor": [[-0.18, 0.14, 0.16], [-0.01, -0.16, -0.05], [-0.16, 0.09, 0.15]]}, {"site": "O1", "mean": -1.35, "tensor": [[-0.82, 0.28, -0.11], [0.36, -1.6, 0.62], [-0.44, 1.18, -1.62]]}, {"site": "O2", "mean": -2.08, "tensor": [[-3.04, 1.33, 1.08], [1.07, -1.31, -0.96], [1.04, -0.88, -1.88]]}, {"site": "O3", "mean": -2.07, "tensor": [[-2.28, -0.43, -1.04], [-0.75, -1.13, -1.24], [-1.42, -0.95, -2.79]]}]}, "structure": {"cell": {"a": 5.005, "b": 5.54, "c": 12.933, "alpha": 96.21, "beta": 92.63, "gamma": 109.87}, "sites": [["N", "2i", 0.4147, 0.061, 0.4974], ["H", "2i", 0.1331, 0.3634, 0.5091], ["H", "2i", 0.1017, 0.658, 0.667], ["H", "2i", 0.3228, 0.9122, 0.3089], ["H", "2i", 0.3534, 0.623, 0.153], ["U", "1a", 0, 0, 0], ["C", "2i", 0.2265, 0.5328, 0.671], ["C", "2i", 0.2431, 0.3708, 0.5842], ["C", "2i", 0.3618, 0.7075, 0.8594], ["C", "2i", 0.3751, 0.5363, 0.7655], ["C", "2i", 0.408, 0.2128, 0.5911], ["C", "2i", 0.4469, 0.7867, 0.3135], ["C", "2i", 0.4635, 0.6247, 0.2271], ["O", "2i", 0.0208, 0.764, 0.0796], ["O", "2i", 0.1716, 0.8099, 0.8603], ["O", "2i", 0.4555, 0.2528, 0.0632]], "relaxed_in": "r²SCAN+rVV10", "starting_structure": "a measured one from the Crystallography Open Database"}, "ground_state": {"method": "r²SCAN+rVV10", "program": "dft", "energy_above_hull_meV_per_atom": 260, "magnetic_order": "none"}, "notes_on_the_results": {"notes": ["The field's k-mesh was a little too coarse. So HSE06's response is corrected by two thirds of the change that r²SCAN shows from that mesh to a converged one, since HSE06's electronic permittivity changed by about that share in our tests. Uncorrected, the mean electronic permittivity is 3.51.", "Light that passes straight through the layers has indices of 1.704 and 2.248, which differ by 0.544.", "Where the gap without exact exchange is narrow or closed, as it is here, HSE06's electronic permittivity can be far off.", "The remaining notes are on the crystal's structure and ground state.", "Its volume ends 6% smaller than in the measured structure from which it began. The calculation leaves out thermal and zero-point expansion."]}, "run_times": {"this_property": ["HSE06 single point (31 atoms, 30 k-points): 2.6 min on 16 vCPUs (AMD EPYC).", "HSE06 DFPT permittivity and Born charges with their ground state (31 atoms, 30 k-points): 8.3 min on 32 vCPUs (AMD EPYC).", "r²SCAN DFPT permittivity and Born charges with their ground state, 2 runs (31 atoms): 2.0 min (30 k-points) and 17 min (72 k-points, 896-point k-mesh for the field's response in a reduced basis) on 16 vCPUs (AMD EPYC).", "Together these used 10 vCPU-hours."]}}